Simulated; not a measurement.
{"formula": "CsSr2NpO5", "space_group": "Immm", "property": "magnetic ground state among collinear orders", "method": {"name": "r²SCAN", "program": "dft", "known_error": "On compounds of Ce, Yb and the actinides in our tests, it told rightly whether a magnet has a net moment or is an antiferromagnet in 29 of 41, and gave moments to 30 of 43 that have no magnetic order."}, "notes": ["The moments are spins alone, and a site's is that within a sphere whose radius is about 0.4 of its atom's shortest bond.", "A label such as O2 counts that element's sites, in the structure's order.", "The values with spin–orbit coupling rest on a further run, with no atom moved and the spins started along c. All the others leave it out. A small change in an actinide's spin doesn't show that the coupling matters little.", "A partly filled 5f shell has several states in r²SCAN, and a calculation can end in one that is up to 0.1 eV per atom above the lowest, with another gap and another ranking of the magnetic orders.", "The moments on neptunium are the spins alone, without the orbital moment, which opposes the spin and is usually as large or larger. The real moments on neptunium, and their order, may be quite different, or they may vanish.", "r²SCAN puts the filled 5f levels of neptunium too high and the empty ones too low, so the real gap may be much wider than r²SCAN's, as it was by 1.5 to 2 eV in our tests of three dioxides.", "With spin–orbit coupling a gap in r²SCAN is usually too narrow, so it needn't be nearer the real one than the gap without."], "caution": "Some of these results are doubtful; see the notes after them.", "values": {"magnetic_order": "antiferromagnetic", "kind_of_order_is_decided_in_this_method": true, "net_moment_μB_per_formula_unit": 0.0, "site_moments_μB": {"Np": [1.81, -1.81], "O2": [0.05, -0.05]}, "with_spin_orbit": {"sizes_of_spin_moments_μB": {"Np": 1.69}}, "without_it_on_the_same_k_points": {"sizes_of_spin_moments_μB": {"Np": 1.81}}, "list_of_orders": [{"order": "the ground state's order (spins opposed in all of the Np–Np pairs at 4.41 Å, none at 6.46 Å and half at 6.98 Å)", "energy_meV_per_magnetic_atom": -5.3}, {"order": "spins opposed in all of the Np–Np pairs at 4.41 Å, all at 6.46 Å and half at 6.98 Å", "energy_meV_per_magnetic_atom": -5.2}, {"order": "spins opposed in none of the Np–Np pairs at 4.41 Å, all at 6.46 Å and half at 6.98 Å", "energy_meV_per_magnetic_atom": 0.0}, {"order": "spins opposed in none of the Np–Np pairs at 4.41 Å, none at 6.46 Å and all at 6.98 Å", "energy_meV_per_magnetic_atom": 0.0}, {"order": "parallel spins", "energy_meV_per_magnetic_atom": 0}]}, "structure": {"cell": {"a": 4.414, "b": 6.457, "c": 11.574}, "sites": [["Cs", "2a", 0, 0, 0], ["Sr", "4j", 0.5, 0, 0.2771], ["Np", "2c", 0.5, 0.5, 0], ["O", "2d", 0.5, 0, 0.5], ["O", "8l", 0, 0.2147, 0.3615]], "relaxed_in": "r²SCAN", "starting_structure": "a calculated one from the Alexandria database"}, "ground_state": {"method": "r²SCAN", "program": "dft", "energy_above_hull_meV_per_atom": 11}, "notes_on_the_results": {"notes": ["By their coarse meshes of k-points, the list's energies can be several meV off.", "Spins are opposed in all of the Np–Np pairs at 4.41 Å. The spins form alternating (101) layers, 4.1 Å apart. The pairs that O bridges at over 140° are Np–O–Np at 4.41 Å (180°), all opposed.", "This is the lowest state found from six collinear starts. The list's distances and energies, per Np, are from rougher runs with fewer k-points, on the structure relaxed from parallel spins. With the full k-points, and relaxed only where that promised a gain, this state lies 5.3 meV per Np below parallel spins. Relaxing this order promised next to no gain, so its structure is the one to which the parallel start relaxed. The list leaves out the state without moments, which lies at +626.", "A run with spin–orbit coupling can settle in several states, so it was started both afresh and from the saved density of a run without the coupling. The start from the density gives the values with the coupling, since it ended 37 meV per Np atom below the fresh start, which had a gap of 0.91 eV. These starts can't rule out a still lower state. Each run that read the density was on the DFT code, and its time includes a repeat of the run that saved it."]}}